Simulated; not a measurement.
{"formula": "Cs2H2Po", "space_group": "C2/c", "property": "Bader charges", "method": {"name": "r²SCAN+rVV10, with Bader's analysis of the density", "program": "our DFT code", "known_error": "In our tests on over 100 crystals, our DFT code's and VASP's mean charges of an element differed by 0.01 e in the median, and by about 0.3 e at most, in perchlorates, where our DFT code's match a calculation with all the electrons."}, "notes": ["A Bader charge is not an oxidation state: in a salt it's usually smaller, and in an alloy it also counts how the atoms share the space.", "Our own script averages the atoms' charges, and gives any maximum of the density on a bond between two like atoms of a non-metal or metalloid to those atoms.", "The values leave out spin–orbit coupling.", "The remaining notes are on the crystal's structure and ground state.", "Nearly all the compounds of Po from which the hull is built are copies of like elements' compounds, so a missing competing phase is likelier than usual.", "Without spin–orbit coupling, the gap in r²SCAN+rVV10 of a compound of Pb, Bi or Po can be far wider than the real one, as it is in PbTe and Bi₂Te₃.", "With spin–orbit coupling a gap in r²SCAN+rVV10 is usually too narrow, so it needn't be nearer the real one than the gap without."], "values": {"mean_charges_e": {"Cs": 0.73, "H": -0.02, "Po": -1.41}, "mean_basin_volumes_Å3": {"Cs": 44.0, "H": 11.7, "Po": 70.0}}, "structure": {"cell": {"a": 11.221, "b": 6.332, "c": 10.931, "beta": 110.85}, "sites": [["Cs", "8f", 0.1283, 0.2283, 0.1293], ["H", "8f", 0.2248, 0.2913, 0.4859], ["Po", "4e", 0, 0.7242, 0.25]], "relaxed_in": "r²SCAN+rVV10", "starting_structure": "a guess, made by putting other elements into another crystal's structure, with its cell estimated from like compounds, by learned potentials and a fit to DFT's volumes"}, "ground_state": {"method": "r²SCAN+rVV10", "program": "our DFT code", "energy_above_hull_meV_per_atom": 0, "magnetic_order": "none"}, "run_times": {"this_property": ["Our DFT code, r²SCAN+rVV10 single point with Bader charges (10 atoms, 108 k-points): 14 s on 16 vCPUs (Intel Xeon)."]}}